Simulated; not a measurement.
{"material": "ScIr on CdS(000-1)", "family": "metallic compounds on III–V and II–VI semiconductors", "design": {"semiconductor": "CdS", "face": "(000-1)", "contact": "ScIr"}, "name": "ScIr on CdS(000-1)", "semiconductor": "CdS", "semiconductor_face": "(000-1)", "contact": "ScIr", "contact_structure": "relaxed from COD 1537629", "contact_space_group": "Pm-3m", "spin": "none, so any magnetic order is left out", "terminating_element": null, "segregated_element": null, "method": "Periodic cells of alternating semiconductor and contact, each with two interfaces and its own orientation of the contact, which takes the strain. The learned potential PET-MAD chose each cell's endings and arrangement. Our DFT code then relaxed all but the semiconductor's middle in r²SCAN (PAW, 480 eV). A barrier joins r²SCAN's Fermi level to the bulk's HSE06 band edges through the electrostatic potential in that middle, with spin–orbit coupling in the valence edge. It is the named face's, and the interface energy is the mean of that face's and the opposite one's. The interface energy is against the bulk semiconductor and the strained contact, whose strain energy is the learned potential's, at the chemical potentials given, which are in the middle of any range that is left free, and against the pure element for any added atoms. That with no reservoir has each cell at the potentials that favour it least, of those that the two crystals allow. A relaxation has settled once its forces are under 0.12 eV/Å and the next step promises under 0.03 eV, or once they are under 0.35 eV/Å and two steps have gained under 0.03 eV.", "check_against_measurements": {"summary": "This method failed its comparison with measurements on such contacts. Against 47 published barriers of cleanly laid contacts on III–V crystals, nearly all pure metals and two on an antimony-covered face, it was 0.30 eV off (root mean square), and 0.19 eV too low on average. The difference between two contacts on one crystal was 0.22 eV off, which is worse than the 0.17 eV of predicting none, though the difference between two semiconductors under one metal did beat that. These compounds, the ordered alloys and interface energies are unchecked. So these values are this method's, and aren't known to be a real contact's.", "properties": {}}, "notes": ["on this polar face the barrier is rough, as the potential's slope in the semiconductor's middle is followed in a straight line to the face", "every interface is clean and at 0 K; the search lets the outer 3 to 4 Å of each crystal mix, which for a reactive metal can take up most or all of the contact, as that may be only 11 Å thick", "the search is short and can miss the lowest arrangement, and the barriers have no image lowering or band bending", "the k-mesh is shifted to leave out the zone's centre, so states at a band's very edge aren't sampled; a negative barrier means that the Fermi level lies in the band, and its size is rough", "VASP supplied the band edges' small steps from the k-mesh to the true extrema, and the spin–orbit shift", "the search could add or remove outer atoms, so the element that meets the contact needn't be the one that usually ends this face", "the comparison with measurements above has no II–VI crystal; in a separate one, electron barriers on ZnS, ZnTe and CdTe were nearly 0.4 eV too low"], "caution": "Some of these results are doubtful; see the notes after them.", "electron_barrier_eV": 0.92, "hole_barrier_eV": 1.24, "hse06_band_gap_eV": 2.16, "interface_energy_J_per_m2": -0.13, "interface_energy_with_no_reservoir_J_per_m2": 1.08, "values_are": "means over the cells", "cells_without_a_result": 0, "barrier_standard_error_eV": 0.14, "barrier_standard_error_is": "from the 0.14 eV by which such a contact's cells usually scatter", "chemical_potentials_against_the_elements_eV": {"Cd": -0.81, "S": -0.81, "Sc": -1.14, "Ir": -1.14}, "cells": [{"contact_face": "(210)", "contact_strains_percent": [0.6, -2.6], "area_angstrom2": 90.4, "formula": "Cd42Ir30S49Sc37", "electron_barrier_eV": 0.92, "hole_barrier_eV": 1.24, "interface_energy_J_per_m2": -0.13, "rough_electron_barrier_at_the_opposite_face_eV": -0.79, "depth_of_the_deepest_atom_whose_bonding_differs_from_the_bulks_angstrom": 4.1, "k_mesh": [4, 2, 1], "largest_force_eV_per_angstrom": 0.064, "relaxation_settled": true, "thickest_mixed_layer_angstrom": 0.7, "contact_atoms": 67, "contact_atoms_over_3.6_angstrom_from_the_semiconductors": 36, "structure_from_the_learned_potential": {"lattice_angstrom": [[6.256, 3.612, 0.0], [-6.256, 10.835, 0.0], [-1.166, 6.059, 38.345]], "species": ["Sc", "Sc", "Sc", "Sc", "Ir", "Ir", "Ir", "Ir", "Sc", "Sc", "Sc", "Sc", "Ir", "Ir", "Ir", "Sc", "Sc", "Sc", "Sc", "S", "S", "S", "S", "S", "S", "Sc", "Cd", "Cd", "Cd", "Cd", "Cd", "Cd", "S", "S", "S", "S", "S", "S", "Cd", "Cd", "Cd", "Cd", "Cd", "Cd", "S", "S", "S", "S", "S", "S", "Cd", "Cd", "Cd", "Cd", "Cd", "Cd", "S", "S", "S", "S", "S", "S", "Cd", "Cd", "Cd", "Cd", "Cd", "Cd", "S", "S", "S", "S", "S", "S", "Cd", "Cd", "Cd", "Cd", "Cd", "Cd", "S", "S", "S", "S", "S", "S", "Cd", "Cd", "Cd", "Cd", "Cd", "Cd", "S", "S", "S", "S", "S", "S", "Cd", "Cd", "Cd", "Cd", "Cd", "S", "S", "S", "Cd", "S", "S", "Sc", "Sc", "Sc", "S", "Sc", "S", "Ir", "Ir", "Ir", "Sc", "Sc", "Sc", "Sc", "Ir", "Ir", "Ir", "Ir", "Sc", "Sc", "Sc", "Sc", "Ir", "Ir", "Ir", "Ir", "Sc", "Sc", "Sc", "Sc", "Ir", "Ir", "Ir", "Ir", "Sc", "Sc", "Sc", "Sc", "Ir", "Ir", "Ir", "Ir", "Sc", "Sc", "Sc", "Sc", "Ir", "Ir", "Ir", "Ir"], "cartesian_positions_angstrom": [[-5.328, 10.043, -15.446], [-2.111, 4.734, -15.454], [-0.601, 1.979, -15.434], [-3.646, 7.451, -15.335], [-2.488, 9.819, -14.67], [-0.923, 7.228, -14.659], [0.498, 4.463, -14.667], [2.071, 1.618, -14.603], [3.042, 4.157, -13.859], [0.212, 9.7, -13.705], [1.659, 6.978, -13.707], [-1.602, 12.276, -13.717], [4.248, 6.606, -13.358], [5.691, 3.876, -13.338], [-3.295, 5.828, -13.296], [-4.199, 10.331, -12.703], [0.639, 2.55, -12.523], [-0.774, 5.404, -12.529], [-2.1, 8.145, -12.437], [1.778, 11.134, -11.89], [-1.902, 10.649, -11.581], [0.161, 7.522, -11.446], [1.944, 4.239, -11.25], [-1.474, 3.516, -11.063], [0.406, 0.378, -11.081], [4.296, 4.752, -11.027], [2.064, 10.865, -9.297], [-1.995, 10.77, -9.032], [-0.005, 7.331, -8.909], [1.937, 3.555, -8.771], [4.115, 7.346, -8.536], [-6.099, 10.732, -8.475], [4.194, 4.784, -8.195], [-2.176, 8.395, -8.143], [2.036, 8.578, -8.088], [0.053, 11.922, -8.079], [-4.015, 12.036, -8.048], [0.003, 4.933, -8.018], [0.0, 12.039, -5.5], [-4.17, 12.039, -5.5], [2.085, 8.427, -5.5], [-2.085, 8.427, -5.5], [4.17, 4.816, -5.5], [0.0, 4.816, -5.5], [2.085, 10.835, -4.666], [-2.085, 10.835, -4.666], [4.17, 7.223, -4.666], [0.0, 7.223, -4.666], [0.0, 0.0, -4.666], [2.085, 3.612, -4.666], [2.085, 10.835, -2.112], [-2.085, 10.835, -2.112], [4.17, 7.223, -2.112], [0.0, 7.223, -2.112], [0.0, 0.0, -2.112], [2.085, 3.612, -2.112], [0.0, 12.039, -1.277], [-4.17, 12.039, -1.277], [2.085, 8.427, -1.277], [-2.085, 8.427, -1.277], [4.17, 4.816, -1.277], [0.0, 4.816, -1.277], [0.0, 12.039, 1.277], [-4.17, 12.039, 1.277], [2.085, 8.427, 1.277], [-2.085, 8.427, 1.277], [4.17, 4.816, 1.277], [0.0, 4.816, 1.277], [2.085, 10.835, 2.112], [-2.085, 10.835, 2.112], [4.17, 7.223, 2.112], [0.0, 7.223, 2.112], [0.0, 0.0, 2.112], [2.085, 3.612, 2.112], [2.085, 10.835, 4.666], [-2.085, 10.835, 4.666], [4.17, 7.223, 4.666], [0.0, 7.223, 4.666], [0.0, 0.0, 4.666], [2.085, 3.612, 4.666], [0.0, 12.039, 5.5], [-4.17, 12.039, 5.5], [2.085, 8.427, 5.5], [-2.085, 8.427, 5.5], [4.17, 4.816, 5.5], [0.0, 4.816, 5.5], [-1.935, 8.246, 7.986], [-0.036, 4.928, 8.021], [-4.25, 12.02, 8.066], [1.935, 8.277, 8.064], [4.206, 4.855, 8.088], [0.014, 12.087, 8.096], [2.085, 3.618, 8.721], [-2.102, 10.772, 8.665], [2.106, 10.764, 8.75], [-2.105, 3.666, 8.838], [-0.021, 7.178, 9.166], [6.241, 3.621, 9.158], [-2.264, 9.826, 10.944], [1.357, 4.213, 11.117], [-3.872, 7.395, 11.205], [-1.271, 3.824, 11.294], [-0.22, 0.184, 11.75], [3.593, 5.234, 11.902], [-0.133, 10.671, 12.075], [-3.017, 5.369, 12.816], [-4.164, 9.64, 12.901], [-3.263, 12.302, 13.619], [0.189, 7.324, 14.075], [3.844, 3.838, 14.008], [2.792, 6.789, 14.052], [1.042, 9.632, 14.045], [1.517, 4.541, 14.221], [-0.79, 11.984, 14.126], [-0.86, 2.164, 14.576], [0.144, 14.347, 14.675], [-4.498, 8.313, 15.217], [-2.859, 5.659, 15.235], [-1.782, 8.085, 15.556], [-0.345, 5.288, 15.666], [-3.344, 10.706, 15.722], [1.351, 2.517, 15.676], [-0.699, 10.457, 16.38], [0.918, 7.741, 16.436], [2.396, 5.024, 16.482], [3.982, 2.339, 16.418], [5.068, 4.807, 16.998], [3.535, 7.443, 17.168], [0.364, 12.94, 17.151], [1.938, 10.2, 17.24], [-3.178, 9.034, 17.905], [1.497, 0.901, 17.854], [-0.059, 3.577, 17.9], [-1.646, 6.318, 17.876], [-2.075, 11.469, 18.604], [2.615, 3.322, 18.592], [1.004, 6.009, 18.594], [-0.544, 8.737, 18.572], [0.568, 11.209, 19.39], [5.288, 3.106, 19.333], [3.694, 5.746, 19.294], [2.124, 8.448, 19.351], [-4.58, 10.034, 20.08], [0.103, 1.895, 20.085], [-1.477, 4.569, 20.071], [-3.031, 7.305, 20.09], [-1.896, 9.764, 20.747], [2.779, 1.655, 20.766], [1.213, 4.321, 20.782], [-0.361, 7.018, 20.765], [-0.782, 12.239, 21.529], [3.918, 4.088, 21.511], [2.316, 6.75, 21.526], [0.736, 9.47, 21.526], [-4.433, 8.328, 22.314], [0.285, 0.22, 22.358], [-1.28, 2.861, 22.361], [-2.9, 5.566, 22.317]]}, "structure_relaxed_in_r2scan": {"lattice_angstrom": [[6.256, 3.612, 0.0], [-6.256, 10.835, 0.0], [-1.161, 6.056, 38.356]], "species": ["Sc", "Sc", "Sc", "Sc", "Ir", "Ir", "Ir", "Ir", "Sc", "Sc", "Sc", "Sc", "Ir", "Ir", "Ir", "Sc", "Sc", "Sc", "Sc", "S", "S", "S", "S", "S", "S", "Sc", "Cd", "Cd", "Cd", "Cd", "Cd", "Cd", "S", "S", "S", "S", "S", "S", "Cd", "Cd", "Cd", "Cd", "Cd", "Cd", "S", "S", "S", "S", "S", "S", "Cd", "Cd", "Cd", "Cd", "Cd", "Cd", "S", "S", "S", "S", "S", "S", "Cd", "Cd", "Cd", "Cd", "Cd", "Cd", "S", "S", "S", "S", "S", "S", "Cd", "Cd", "Cd", "Cd", "Cd", "Cd", "S", "S", "S", "S", "S", "S", "Cd", "Cd", "Cd", "Cd", "Cd", "Cd", "S", "S", "S", "S", "S", "S", "Cd", "Cd", "Cd", "Cd", "Cd", "S", "S", "S", "Cd", "S", "S", "Sc", "Sc", "Sc", "S", "Sc", "S", "Ir", "Ir", "Ir", "Sc", "Sc", "Sc", "Sc", "Ir", "Ir", "Ir", "Ir", "Sc", "Sc", "Sc", "Sc", "Ir", "Ir", "Ir", "Ir", "Sc", "Sc", "Sc", "Sc", "Ir", "Ir", "Ir", "Ir", "Sc", "Sc", "Sc", "Sc", "Ir", "Ir", "Ir", "Ir", "Sc", "Sc", "Sc", "Sc", "Ir", "Ir", "Ir", "Ir"], "cartesian_positions_angstrom": [[-5.337, 10.047, -15.466], [-2.101, 4.733, -15.457], [-0.6, 1.982, -15.431], [-3.654, 7.456, -15.332], [-2.518, 9.82, -14.664], [-0.932, 7.228, -14.651], [0.516, 4.472, -14.647], [2.061, 1.619, -14.612], [3.048, 4.152, -13.895], [0.218, 9.714, -13.745], [1.677, 6.99, -13.747], [-1.63, 12.281, -13.738], [4.226, 6.612, -13.356], [5.687, 3.829, -13.365], [-3.283, 5.856, -13.281], [-4.207, 10.297, -12.712], [0.659, 2.543, -12.547], [-0.729, 5.424, -12.531], [-2.071, 8.168, -12.44], [1.818, 11.155, -11.833], [-1.897, 10.648, -11.572], [0.21, 7.559, -11.449], [1.915, 4.26, -11.248], [-1.477, 3.541, -11.072], [0.396, 0.393, -11.094], [4.274, 4.779, -11.104], [2.081, 10.85, -9.269], [-1.995, 10.763, -9.038], [0.009, 7.294, -8.941], [1.93, 3.523, -8.816], [4.109, 7.32, -8.58], [-6.128, 10.731, -8.544], [4.175, 4.77, -8.171], [-2.15, 8.384, -8.124], [2.038, 8.555, -8.059], [0.051, 11.925, -8.062], [-4.035, 12.012, -8.03], [-0.001, 4.904, -8.0], [0.0, 12.039, -5.5], [-4.17, 12.039, -5.5], [2.085, 8.427, -5.5], [-2.085, 8.427, -5.5], [4.17, 4.816, -5.5], [0.0, 4.816, -5.5], [2.085, 10.835, -4.666], [-2.085, 10.835, -4.666], [4.17, 7.223, -4.666], [0.0, 7.223, -4.666], [0.0, 0.0, -4.666], [2.085, 3.612, -4.666], [2.085, 10.835, -2.112], [-2.085, 10.835, -2.112], [4.17, 7.223, -2.112], [0.0, 7.223, -2.112], [0.0, 0.0, -2.112], [2.085, 3.612, -2.112], [0.0, 12.039, -1.277], [-4.17, 12.039, -1.277], [2.085, 8.427, -1.277], [-2.085, 8.427, -1.277], [4.17, 4.816, -1.277], [0.0, 4.816, -1.277], [0.0, 12.039, 1.277], [-4.17, 12.039, 1.277], [2.085, 8.427, 1.277], [-2.085, 8.427, 1.277], [4.17, 4.816, 1.277], [0.0, 4.816, 1.277], [2.085, 10.835, 2.112], [-2.085, 10.835, 2.112], [4.17, 7.223, 2.112], [0.0, 7.223, 2.112], [0.0, 0.0, 2.112], [2.085, 3.612, 2.112], [2.085, 10.835, 4.666], [-2.085, 10.835, 4.666], [4.17, 7.223, 4.666], [0.0, 7.223, 4.666], [0.0, 0.0, 4.666], [2.085, 3.612, 4.666], [0.0, 12.039, 5.5], [-4.17, 12.039, 5.5], [2.085, 8.427, 5.5], [-2.085, 8.427, 5.5], [4.17, 4.816, 5.5], [0.0, 4.816, 5.5], [-1.961, 8.285, 7.997], [-0.03, 4.927, 8.031], [-4.255, 12.011, 8.083], [1.945, 8.299, 8.081], [4.204, 4.853, 8.096], [0.007, 12.084, 8.11], [2.084, 3.617, 8.713], [-2.106, 10.782, 8.708], [2.106, 10.776, 8.754], [-2.104, 3.669, 8.815], [-0.032, 7.194, 9.144], [6.224, 3.62, 9.134], [-2.192, 9.763, 10.997], [1.36, 4.168, 11.139], [-3.877, 7.392, 11.237], [-1.278, 3.753, 11.288], [-0.211, 0.224, 11.759], [3.576, 5.216, 11.922], [-0.098, 10.661, 12.102], [-2.997, 5.367, 12.841], [-4.201, 9.654, 12.911], [-3.303, 12.215, 13.426], [0.225, 7.335, 14.169], [3.82, 3.73, 14.022], [2.866, 6.772, 14.075], [1.072, 9.642, 14.113], [1.542, 4.534, 14.296], [-0.827, 11.963, 14.166], [-0.933, 2.157, 14.656], [0.083, 14.328, 14.669], [-4.503, 8.34, 15.225], [-2.808, 5.66, 15.254], [-1.782, 8.11, 15.578], [-0.351, 5.293, 15.702], [-3.329, 10.745, 15.722], [1.344, 2.51, 15.722], [-0.701, 10.461, 16.407], [0.94, 7.765, 16.494], [2.427, 5.031, 16.538], [3.986, 2.331, 16.474], [5.069, 4.795, 17.062], [3.531, 7.447, 17.206], [0.38, 12.937, 17.178], [1.949, 10.208, 17.253], [-3.18, 9.044, 17.904], [1.507, 0.906, 17.884], [-0.06, 3.583, 17.905], [-1.655, 6.313, 17.904], [-2.069, 11.468, 18.628], [2.615, 3.329, 18.63], [1.005, 6.026, 18.616], [-0.547, 8.744, 18.588], [0.566, 11.21, 19.398], [5.283, 3.095, 19.363], [3.695, 5.748, 19.353], [2.119, 8.457, 19.385], [-4.577, 10.034, 20.084], [0.107, 1.9, 20.099], [-1.476, 4.575, 20.078], [-3.03, 7.314, 20.093], [-1.902, 9.768, 20.766], [2.788, 1.655, 20.797], [1.218, 4.323, 20.803], [-0.362, 7.024, 20.78], [-0.769, 12.238, 21.546], [3.926, 4.092, 21.537], [2.31, 6.767, 21.542], [0.734, 9.481, 21.534], [-4.418, 8.34, 22.302], [0.292, 0.224, 22.363], [-1.282, 2.865, 22.365], [-2.889, 5.577, 22.302]]}}], "notes_on_the_results": {"notes": ["in cell 1 the two interfaces together are rich in the semiconductor's anions, as the search could choose among a face's endings and add atoms; a real contact with fewer to draw on could have another barrier", "a negative interface energy may mean that the two crystals gain by reacting, or may come from where a free chemical potential was put in its range. The barrier is that of the arrangements found, and another search could give a different one", "the search could add or remove atoms at the chemical potentials given, as if from a reservoir, and the interface energy includes what that gained; had the two crystals been their only source, with pure elements left over, the same cells would give 1.08 J/m², or less if those elements reacted in turn", "the calculated gap is 0.2 to 0.4 eV narrower than the measured one"]}, "run_times": ["structure search with the learned potential PET-MAD, 2 runs (105 to 158 atoms): 691 to 911 s each on 16 vCPUs (AMD EPYC).", "r²SCAN relaxation in our DFT code (158 atoms): 336 s on 16 vCPUs (AMD EPYC).", "r²SCAN single point in our DFT code (158 atoms): 767 s on 16 vCPUs (AMD EPYC)."]}